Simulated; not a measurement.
{"material": "amorphous SiO₂/largely crystalline HfO₂ with an oxide layer of Pr, at 10.9×10¹⁴ cations/cm²", "family": "thinner and thicker dipole layers between amorphous silica and largely crystalline hafnia", "design": {"dopant": "Pr", "codopant": null, "share": 50, "cations": 12}, "added_cations_1e14_per_cm2": {"Pr": 10.88}, "method": "Learned potentials made this structure. NEP89 quenched the two films, and PET-MAD relaxed them, and then, with every mass set to 25 u, melted the middle of the stack at 5000 K, held it at 3200 K for 4.5 ps, cooled it to 1400 K in 9 ps and then to 100 K, and relaxed it. r²SCAN in our DFT code at 500 eV (PAW, Γ point, dipole correction) then relaxed it for up to 12 steps, towards 0.12 eV/Å. Atoms tagged 0 stayed where the potentials put them, and those tagged 2 moved as one body. The undoped stacks' and crystalline oxides' values were calculated beforehand in our DFT code, with the same PAW files. A threshold shift is the vacuum step of a blank, which is the same stack with a layer of HfO₂, less this stack's. The learned potential is poor for open 4f shells, so it melted La in place of Pr, and only the DFT relaxation tells the two apart. There Pr is trivalent, with its 4f electrons held in the core, so their levels are left out of the gap. The blank's layer has as many cations as this one. What HSE06 adds to the blank is taken from a blank with eight. No cell was tested for whether bonds still join the silica to the hafnia.", "check_against_measurements": "At this dose the method failed its check. With La, Al and Y, mean shifts from the blank were 0.37 V off, where predicting no shift gives 0.29, though the three came out in the measured order. From the stack with no layer, which wasn't the check's zero, they were 0.20 V off. The measured values were interpolated or scaled from other doses, and the other elements and quantities are unchecked at this one. No measured shift was compared for Pr.", "limits": "There is no silicon channel, gate metal or fixed charge, and the layer was put at the interface by hand. The potentials have no explicit long-range electrostatics. PET-MAD's energies favour large dipoles more than r²SCAN's do, so it probably exaggerates differences between layers. The slab's free faces can set its gap. The melt's height is fixed by an assumed volume for each oxide, which the added thickness mostly repeats.", "note": "This is one small glass. Its step scatters from glass to glass by 0.6 to 1.2 V, depending on the layer, so only the mean of many is a prediction. A state's shares are as our DFT code divides it among the atoms, and another division would give other shares.", "caution": "Some of these results are doubtful; see the notes after them.", "zero_of_the_shifts": "The blank only adds HfO₂ to HfO₂, which should shift nothing, yet its vacuum step lies 0.41 ± 0.05 V from that of the stack with no layer, for an unknown cause. So the zero of these shifts is unsure by about that much, and those from the blank were mostly more negative than the measured ones.", "threshold_shift_of_all_cells_V": {"mean": -0.858, "standard_error": 0.08, "cells": 127, "mean_from_the_stack_with_no_layer": -0.445}, "r2SCAN": {"vacuum_step_hafnia_less_silica_eV": -0.293, "slab_gap_eV": 4.033, "highest_filled_state_shares": {"Si": 0.01, "O": 0.96, "Hf": 0.01, "Pr": 0.02}, "lowest_empty_state_shares": {"Si": 0.02, "O": 0.43, "Hf": 0.45, "Pr": 0.1}, "threshold_shift_V": -1.161, "largest_force_left_eV_per_angstrom": 0.768, "dopants": {"Pr": {"effective_coordination_number": 6.15, "oxygen_bond_angstrom": 2.455, "share_of_its_oxygens_on_Si": 0.46, "share_of_its_oxygens_on_Hf": 0.54}}, "Si_O_Si_bridges": 39, "oxygens_on_one_Si": 18, "O_O_bonds": 0}, "structure_from_the_learned_potentials": {"cell_angstrom": [10.5, 10.5, 31.0], "elements": "Si O O O O Si O Si O O O O O O O O Si O O O O Si Si O Si Si Si Si O O O O O O O O O Si O O O Si Si O O O Si O Si Si Si Si O O Si O O O O O O O Si Si O O Si Si O Si O O O O O O O Hf O O O O O O Hf Hf Hf Hf Hf Hf Hf O O Hf Hf Hf Hf Hf Hf Hf Hf Hf Hf O O O O O Hf O O O Hf O O Hf O O O O O O O O O O O O O Hf O O Hf O O O O O Hf O O O O O O O O Pr Pr O Pr O O Pr Pr Pr O O Pr O O O O O O Pr Pr Pr O O O Pr Pr O", "tags": "000001100110010111111111100010001000000110111110011101001001010011111110221112121112121112222121111112212212211121221112221222122211222211122112111111111111111111111111111111", "positions_angstrom": [[9.438, 1.567, 7.372], [3.667, 6.087, 7.531], [10.252, 8.343, 5.751], [7.912, 2.169, 7.525], [0.241, 3.894, 8.653], [10.255, 8.787, 11.833], [7.0, 0.249, 11.401], [0.986, 3.529, 7.279], [6.335, 0.138, 7.286], [5.749, 7.43, 12.037], [6.591, 2.781, 11.925], [3.45, 8.221, 9.054], [4.907, 9.695, 5.394], [0.678, 2.022, 11.04], [9.073, 8.654, 8.251], [3.344, 6.793, 11.488], [1.778, 6.52, 11.664], [4.296, 10.243, 12.368], [1.206, 5.916, 10.268], [1.519, 5.539, 12.919], [5.554, 1.16, 14.375], [4.869, 6.326, 11.263], [8.802, 10.126, 17.038], [1.192, 8.018, 11.984], [10.395, 5.12, 9.701], [6.342, 1.71, 7.641], [2.511, 9.424, 8.464], [1.383, 8.343, 5.955], [10.065, 0.251, 16.2], [2.467, 2.821, 7.402], [5.47, 8.047, 7.335], [5.261, 2.635, 6.825], [9.802, 4.369, 11.02], [9.355, 0.16, 6.591], [1.267, 4.969, 6.605], [10.402, 2.577, 6.516], [9.43, 6.233, 8.991], [3.481, 10.419, 5.806], [10.253, 1.352, 8.766], [1.921, 10.443, 9.566], [5.112, 6.427, 9.63], [2.72, 5.62, 6.285], [2.081, 5.306, 14.473], [5.006, 4.828, 11.82], [6.171, 1.748, 9.334], [5.904, 5.804, 21.765], [4.193, 0.936, 13.438], [7.583, 8.795, 6.006], [6.082, 9.27, 6.471], [7.066, 1.725, 10.76], [5.892, 9.411, 16.261], [8.645, 7.65, 9.469], [2.229, 6.995, 5.521], [10.299, 10.109, 10.898], [9.071, 9.065, 6.662], [2.196, 9.582, 5.236], [2.958, 3.952, 14.591], [1.453, 8.596, 7.561], [3.56, 4.339, 5.618], [7.118, 8.032, 9.684], [3.37, 10.364, 7.446], [9.27, 7.807, 10.997], [4.518, 7.212, 8.343], [3.714, 2.834, 6.305], [5.896, 3.886, 14.166], [9.727, 9.095, 13.309], [9.787, 2.811, 11.492], [5.314, 3.494, 12.68], [3.8, 4.087, 20.109], [0.541, 0.738, 10.04], [4.126, 2.403, 12.622], [3.457, 1.497, 5.375], [0.262, 9.85, 23.738], [3.766, 2.076, 23.946], [5.393, 0.205, 17.125], [7.509, 6.807, 14.503], [6.254, 2.839, 17.917], [7.265, 0.604, 25.326], [2.154, 3.124, 22.128], [7.26, 9.85, 23.739], [6.846, 5.465, 16.95], [9.682, 0.648, 21.377], [5.348, 3.369, 22.139], [5.512, 7.01, 25.757], [0.198, 7.629, 18.382], [3.764, 0.602, 25.325], [7.334, 4.184, 21.613], [7.652, 0.321, 21.685], [0.202, 5.79, 21.764], [2.013, 8.441, 24.222], [9.014, 3.194, 24.242], [9.011, 4.568, 25.711], [2.014, 1.754, 25.762], [5.708, 4.852, 18.42], [5.513, 8.44, 24.222], [0.234, 9.319, 21.331], [6.196, 1.016, 18.923], [3.852, 2.189, 21.17], [3.854, 9.602, 21.625], [3.821, 7.882, 18.333], [4.001, 5.242, 21.746], [7.262, 5.86, 25.336], [3.762, 5.861, 25.336], [2.713, 9.15, 17.08], [9.012, 7.009, 25.757], [5.512, 9.815, 25.689], [10.076, 5.658, 18.113], [2.011, 4.568, 25.711], [5.514, 3.192, 24.243], [2.122, 6.815, 18.523], [2.901, 0.906, 14.474], [0.698, 9.453, 19.393], [0.262, 5.86, 25.335], [8.639, 5.79, 21.811], [3.761, 4.6, 23.757], [0.264, 0.604, 25.325], [6.991, 9.912, 20.116], [5.404, 8.466, 22.108], [9.016, 3.292, 16.03], [0.262, 4.602, 23.755], [5.513, 4.569, 25.71], [7.263, 4.602, 23.756], [0.332, 4.324, 20.508], [0.263, 2.079, 23.946], [9.016, 9.813, 25.69], [2.012, 7.01, 25.755], [10.412, 7.379, 20.543], [3.763, 7.324, 23.94], [0.262, 7.323, 23.938], [9.013, 8.439, 24.222], [7.269, 2.019, 20.487], [2.268, 0.797, 21.075], [2.015, 3.193, 24.242], [9.014, 1.752, 25.764], [7.263, 7.323, 23.939], [7.265, 2.078, 23.948], [8.817, 8.859, 22.06], [2.225, 6.063, 21.769], [0.395, 2.372, 21.27], [5.516, 1.753, 25.764], [2.014, 9.815, 25.69], [0.44, 2.179, 19.287], [9.079, 3.126, 22.149], [3.758, 9.849, 23.737], [5.112, 0.698, 21.689], [8.097, 0.845, 17.907], [0.302, 7.64, 16.312], [7.359, 8.697, 13.443], [5.371, 6.272, 15.262], [5.015, 6.547, 19.342], [7.19, 7.427, 20.795], [7.538, 9.736, 15.927], [0.745, 4.872, 15.311], [8.796, 3.157, 18.4], [2.137, 0.508, 18.53], [5.411, 9.374, 10.585], [9.004, 8.769, 17.91], [5.4, 8.858, 14.819], [7.687, 2.221, 14.531], [7.358, 4.689, 19.681], [9.557, 2.624, 13.087], [2.116, 2.485, 16.996], [3.821, 9.293, 19.649], [4.117, 4.74, 17.167], [8.604, 2.153, 10.574], [1.693, 8.826, 15.111], [1.874, 4.496, 18.485], [0.863, 2.462, 15.053], [5.521, 8.087, 17.164], [2.868, 6.668, 14.893], [4.243, 1.604, 19.26], [4.295, 2.577, 16.132], [9.154, 5.903, 15.932], [2.012, 8.75, 22.124]]}, "structure_after_r2SCAN": {"cell_angstrom": [10.5, 10.5, 31.0], "elements": "Si O O O O Si O Si O O O O O O O O Si O O O O Si Si O Si Si Si Si O O O O O O O O O Si O O O Si Si O O O Si O Si Si Si Si O O Si O O O O O O O Si Si O O Si Si O Si O O O O O O O Hf O O O O O O Hf Hf Hf Hf Hf Hf Hf O O Hf Hf Hf Hf Hf Hf Hf Hf Hf Hf O O O O O Hf O O O Hf O O Hf O O O O O O O O O O O O O Hf O O Hf O O O O O Hf O O O O O O O O Pr Pr O Pr O O Pr Pr Pr O O Pr O O O O O O Pr Pr Pr O O O Pr Pr O", "tags": "000001100110010111111111100010001000000110111110011101001001010011111110221112121112121112222121111112212212211121221112221222122211222211122112111111111111111111111111111111", "positions_angstrom": [[9.438, 1.567, 7.372], [3.667, 6.087, 7.531], [10.252, 8.343, 5.751], [7.912, 2.169, 7.525], [0.241, 3.894, 8.653], [10.72, 8.77, 11.566], [6.791, 0.023, 11.2], [0.986, 3.529, 7.279], [6.335, 0.138, 7.286], [5.614, 7.08, 12.092], [6.643, 2.486, 11.944], [3.45, 8.221, 9.054], [4.907, 9.695, 5.394], [0.641, 2.052, 11.043], [9.073, 8.654, 8.251], [3.391, 6.184, 11.308], [1.838, 6.424, 11.503], [3.66, 10.253, 12.267], [1.152, 5.763, 10.221], [1.277, 5.87, 12.91], [5.213, 1.342, 14.032], [4.964, 6.0, 11.094], [9.074, 10.42, 16.387], [1.678, 8.077, 11.45], [10.302, 5.054, 9.697], [6.342, 1.71, 7.641], [2.511, 9.424, 8.464], [1.383, 8.343, 5.955], [10.451, 0.477, 15.695], [2.467, 2.821, 7.402], [5.47, 8.047, 7.335], [5.261, 2.635, 6.825], [9.599, 4.275, 10.938], [9.355, 0.16, 6.591], [1.267, 4.969, 6.605], [10.402, 2.577, 6.516], [9.43, 6.233, 8.991], [3.481, 10.419, 5.806], [10.253, 1.352, 8.766], [1.988, 10.516, 9.527], [5.25, 6.468, 9.542], [2.72, 5.62, 6.285], [2.27, 5.594, 14.269], [5.38, 4.523, 11.338], [6.138, 1.789, 9.29], [5.883, 6.151, 21.056], [3.874, 1.124, 13.128], [7.583, 8.795, 6.006], [6.082, 9.27, 6.471], [7.002, 1.531, 10.688], [6.21, 9.712, 15.361], [8.735, 7.655, 9.52], [2.229, 6.995, 5.521], [10.376, 10.09, 10.73], [9.071, 9.065, 6.662], [2.196, 9.582, 5.236], [3.032, 4.195, 14.043], [1.453, 8.596, 7.561], [3.56, 4.339, 5.618], [7.3, 8.029, 10.102], [3.37, 10.364, 7.446], [9.638, 7.749, 10.94], [4.518, 7.212, 8.343], [3.714, 2.834, 6.305], [5.85, 3.957, 13.892], [10.332, 9.06, 13.077], [9.652, 2.72, 11.454], [5.368, 3.345, 12.447], [3.892, 4.447, 19.364], [0.607, 0.808, 9.998], [4.026, 2.462, 12.149], [3.457, 1.497, 5.375], [0.338, 10.206, 23.034], [3.842, 2.432, 23.242], [5.808, 0.452, 16.357], [7.872, 6.871, 13.805], [6.498, 3.16, 16.991], [7.341, 0.96, 24.622], [2.305, 3.489, 21.412], [7.337, 10.205, 23.035], [7.11, 5.831, 16.281], [9.767, 0.992, 20.757], [5.433, 3.699, 21.431], [5.589, 7.366, 25.053], [0.316, 7.963, 17.781], [3.84, 0.958, 24.621], [7.375, 4.561, 20.951], [7.712, 0.613, 20.966], [0.232, 6.085, 21.076], [2.089, 8.797, 23.518], [9.09, 3.55, 23.538], [9.088, 4.924, 25.007], [2.091, 2.11, 25.058], [5.904, 5.25, 17.665], [5.59, 8.796, 23.518], [0.287, 9.637, 20.674], [6.432, 1.332, 18.141], [4.035, 2.536, 20.354], [3.945, 9.971, 20.908], [3.992, 8.267, 17.539], [3.998, 5.532, 21.068], [7.339, 6.216, 24.632], [3.839, 6.217, 24.632], [2.964, 9.633, 16.424], [9.089, 7.365, 25.053], [5.588, 10.171, 24.985], [10.126, 6.034, 17.628], [2.087, 4.924, 25.007], [5.59, 3.548, 23.539], [2.3, 7.245, 17.847], [2.578, 1.182, 14.126], [0.763, 9.798, 18.767], [0.339, 6.216, 24.631], [8.673, 6.167, 21.123], [3.837, 4.956, 23.053], [0.34, 0.96, 24.621], [7.121, 10.242, 19.336], [5.52, 8.861, 21.405], [9.293, 3.648, 15.658], [0.338, 4.958, 23.052], [5.589, 4.924, 25.006], [7.34, 4.958, 23.052], [0.39, 4.624, 19.8], [0.34, 2.434, 23.242], [9.092, 10.169, 24.986], [2.088, 7.366, 25.051], [10.503, 7.715, 19.936], [3.84, 7.68, 23.236], [0.338, 7.679, 23.234], [9.09, 8.795, 23.518], [7.421, 2.344, 19.708], [2.499, 1.165, 20.341], [2.091, 3.548, 23.538], [9.09, 2.108, 25.06], [7.339, 7.679, 23.235], [7.341, 2.434, 23.244], [8.832, 9.214, 21.345], [2.253, 6.398, 21.09], [0.499, 2.703, 20.634], [5.592, 2.109, 25.06], [2.09, 10.171, 24.986], [0.476, 2.412, 18.701], [9.156, 3.513, 21.442], [3.835, 10.205, 23.033], [5.271, 1.052, 20.948], [8.322, 1.251, 17.048], [0.43, 7.942, 15.766], [7.978, 8.734, 12.727], [5.647, 6.561, 14.531], [5.37, 7.03, 18.48], [7.206, 7.763, 20.067], [7.903, 10.077, 15.133], [1.184, 5.192, 15.43], [9.035, 3.604, 17.979], [2.231, 0.824, 17.915], [5.079, 9.079, 11.029], [9.089, 9.104, 17.321], [5.938, 9.176, 13.841], [7.602, 2.351, 14.762], [7.429, 5.042, 19.033], [9.443, 2.58, 13.039], [2.201, 2.806, 16.599], [3.967, 9.595, 18.95], [4.272, 5.133, 16.519], [8.576, 1.884, 10.55], [1.857, 9.165, 14.518], [1.966, 4.915, 17.756], [0.854, 2.75, 14.697], [5.619, 8.402, 16.165], [3.133, 6.971, 14.408], [4.476, 1.942, 18.424], [4.307, 2.884, 15.712], [9.408, 6.136, 15.367], [2.105, 9.133, 21.426]]}, "notes_on_the_results": {"known_limit": "Where our DFT code holds a lanthanide's 4f shell in the core, it uses pslibrary's PAW files with an added f projector. That projector was set by agreement with VASP, so a repeat in VASP isn't wholly independent. "}, "run_times": ["melt and quench of 2 cells with the learned potential PET-MAD, 64 runs (174 atoms): 2,315 to 6,805 s each on 4 vCPUs (AMD EPYC, Intel Xeon).", "r²SCAN relaxation in our DFT code, 128 runs (174 atoms): 188 to 1,014 s each on 16 vCPUs (AMD EPYC, Intel Xeon).", "HSE06 single point in our DFT code, 4 runs (174 atoms): 614 to 946 s each on 16 vCPUs (AMD EPYC, Intel Xeon)."]}